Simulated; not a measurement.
{"formula": "BaW2O6", "space_group": "C2/m", "property": "relaxed structure and formation energy", "method": {"name": "r²SCAN+U (U = 3 eV on W)", "program": "dft", "known_error": "On oxides and halides with a U in our tests, it missed measured formation enthalpies by 0.03 eV per atom and volumes by 1% on average."}, "notes": ["DFT took every step of the relaxation. No distortion of lower symmetry was looked for, except any that an order of spins or orbitals brings, so the crystal may be unstable against one.", "The values with spin–orbit coupling rest on a further run, with no atom moved and the spins started along c. All the others leave it out.", "The hull is built from a list of measured and predicted phases of these elements, in the same method. Most of those were relaxed by a learned potential and then loosely by DFT, which in a few left the potential's cell as it was.", "The energies of the metals with a U, and of O₂, F₂ and Cl₂, each have a shift that is fitted to measured formation enthalpies.", "A label such as O1 counts that element's sites, in the structure's order.", "The formation energy is relative to bcc Ba, W's fitted energy and O₂'s fitted energy.", "The formation energy isn't corrected for spin–orbit coupling.", "The gap in r²SCAN+U may be too narrow, but a U on Mo or W can also open a gap in a crystal that is really a metal.", "The magnetic orders were compared without spin–orbit coupling, which is strong on W, and can change which is lowest.", "r²SCAN+U can choose the wrong magnetic order, or give one to a crystal that really has none.", "A U can give moments to a compound with one d electron that really has none, as it does the metal SrVO₃, and VO₂, whose ions really pair."], "caution": "Some of these results are doubtful; see the notes after them.", "structure": {"cell": {"a": 5.133, "b": 9.692, "c": 5.674, "beta": 92.82}, "sites": [["Ba", "2a", 0, 0, 0], ["W", "4h", 0, 0.3424, 0.5], ["O", "4i", 0.3946, 0, 0.6968], ["O", "8j", 0.1925, 0.1902, 0.312]], "relaxed_in": "r²SCAN+U (U = 3 eV on W)", "before_relaxation": {"source": "a calculated one from the Alexandria database", "space_group": "C2/m", "cell": {"a": 5.314, "b": 9.672, "c": 5.763, "beta": 91.71}, "sites": [["Ba", "2a", 0, 0, 0], ["W", "4h", 0, 0.3393, 0.5], ["O", "4i", 0.387, 0, 0.696], ["O", "8j", 0.196, 0.189, 0.3103]]}}, "values": {"formation_energy_eV_per_atom": -2.469, "energy_above_hull_meV_per_atom": 68, "band_gap_eV": 1.85, "gap_is_direct": false, "least_direct_gap_eV": 1.9, "density_g_per_cm3": 7.08, "volume_Å3_per_atom": 15.66, "magnetic_order": "ferromagnetic", "kind_of_order_is_decided_in_this_method": false, "net_moment_μB_per_formula_unit": 2.0, "band_gap_with_spin_orbit_eV": 1.84, "dimensions_of_bonding": 3, "is_polar": false, "nearest_neighbours_Å": {"W–O": 1.89, "Ba–O": 2.71}, "neighbours": {"Ba": "6 O (4 at 2.71 and 2 at 2.72 Å) [BaO₆ octahedron, angles 81 to 99°; 2 more O at 3.48 Å]", "W": "6 O (2 at 1.89, 2 at 1.98 and 2 at 2.10 Å) [WO₆ octahedron, uneven bonds, angles 77 to 102°]", "O1": "2 W at 1.98 Å (101° apart) and 1 Ba at 2.72 Å", "O2": "2 W at 1.89 and 2.10 Å (103° apart) and 1 Ba at 2.71 Å"}, "shortest_distances_of_other_pairs_Å": {"W–W": 3.06}, "lowest_mixture_of_other_formulas": [{"formula": "BaWO4", "space_group": "I4_1/a", "share_of_atoms": 0.667, "formation_energy_eV_per_atom": -2.812, "structure_is_from": "the Materials Project"}, {"formula": "WO2", "space_group": "P4_2/mnm", "share_of_atoms": 0.333, "formation_energy_eV_per_atom": -1.988, "structure_is_from": "the Materials Project"}], "energy_above_that_mixture_meV_per_atom": 68}, "notes_on_the_results": {"notes": ["Two compounds that might be among its lowest competing phases, W₈O₂₁ (from the Materials Project, space group Pbam, with 116 atoms in its primitive cell) and W₂₅O₇₃ (from the Materials Project, space group P2/c, with 196 atoms in its primitive cell), went uncalculated, so the energy above the hull may be too low.", "Another state ties with parallel spins, which are shown by convention.", "Started from a learned potential's guess instead, DFT relaxes the crystal into another form, which isn't clearly lower.", "Another structure of this formula, one from Alexandria in space group C2/m too, with much the same sites but 3% smaller in volume, lies 7 meV per atom above the crystal.", "The magnetic order is undecided, since the lowest states are too close to rank with confidence.", "The gap depends on the order: in r²SCAN+U and on the same k-points, another state, with opposed spins and no net moment, has a gap that is 0.10 eV wider.", "Occupations of the d shells' natural orbitals, out of 1 for each spin, with U = 3 eV on W: W, majority 0.97, 0.39, 0.34, 0.33, 0.31 and minority 0.36, 0.33, 0.28, 0.25, 0.17.", "The electrons with a U may settle in several states, and this is the lowest that a search found in this cell.", "The band gap is indirect, from a point near k = (0.51, 0, −0.15) to a point near k = (0.4, 0.05, 0.16). Both edges of the gap belong to the majority spin. The least direct gap within one spin lies at a point near k = (0.48, 0, −0.09). Here k is in the reciprocal axes of the conventional cell.", "A U works against bonds between atoms of Mo or W, and favours moments in their place: in our tests with r²SCAN, it removed the pairs of MoO₂'s measured structure, and took the real La₂Mo₂O₇ from 9 to 67 meV per atom above the hull. Here such atoms have moments and lie near enough to bond, so those moments, the structure and any gap may be false, and the crystal may seem more stable than it is."]}, "run_times": {"relaxation_and_ground_state": ["The learned potential PET-MAD, first guess at the structure, which DFT may not use (9 atoms): 12 s on 4 vCPUs (AMD EPYC).", "r²SCAN+U single point, 23 runs: from 3 s (9 atoms, 45 k-points, light settings) to 15 s (18 atoms, 24 k-points, spin-polarised, light settings) on 4 vCPUs (AMD EPYC), summing to 3.1 min.", "r²SCAN+U single point, 4 runs (spin-polarised): from 7 s (36 atoms, 12 k-points, light settings) to 27 s (18 atoms, 144 k-points) on 16 vCPUs, summing to 55 s.", "r²SCAN+U relaxation, 2 runs (9 atoms): 24 s (72 k-points, 11 steps) and 36 s (45 k-points, spin-polarised, 8 steps) on 4 vCPUs (AMD EPYC).", "r²SCAN+U relaxation (9 atoms, 60 k-points, spin-polarised, 5 steps): 20 s on 16 vCPUs (Intel Xeon).", "r²SCAN+U search for the lowest filling of the orbitals, 2 runs (9 atoms, 3×3×3 k-mesh, spin-polarised, light settings): 5 to 27 s each on 4 vCPUs (AMD EPYC).", "r²SCAN+U single point with band energies, 3 runs (9 atoms, 288 k-points, spin-polarised): from 11 s (bands at 17 k-points) to 19 s (bands at 63 k-points) on 16 vCPUs (AMD EPYC), summing to 46 s.", "r²SCAN+U+SOC single point with band energies (9 atoms, 45 k-points, bands at 20 k-points): 17 s on 16 vCPUs (AMD EPYC).", "Together these used 56 vCPU-minutes."]}}